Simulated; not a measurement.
{"formula": "La4Si2O7Se3", "space_group": "I4_1/amd", "property": "point defect", "of": {"defect": "Zr on La's site", "site": ["La", "16h", 0, 0.0094, 0.3343]}, "method": {"name": "r²SCAN supercell at one k-point, searched from several starting structures in PBEsol, relaxed in VASP, given its energies by single points in our DFT code, corrected for its size, and set against HSE06's band edges", "program": "VASP 6.6.1 for the supercells' structures, with our DFT code for their energies, our DFT code for the band edges and the permittivity, and pydefect 0.10.1 for the correction", "known_error": "Twenty donors' levels were 0.15 eV from measured ones on average, but the seven deeper than 0.1 eV were 0.4 off and the worst 1.4; formation energies were 0.5 eV off for Schottky and Frenkel pairs, nearly all in halides, and a like calculation of neutral oxygen vacancies was 0.8 eV off. All those tests but the oxygen vacancies' had VASP's energies for the supercells, and not our DFT code's. The cells weren't relaxed again in our DFT code, which would usually change the energies only slightly. A capture's relaxation and emission peak are more sensitive to that."}, "notes": ["O₂ is taken as no richer than at 1000 K and 1 bar, and all else is at 0 K.", "The remaining notes are on the crystal's structure and ground state.", "The gap in r²SCAN is typically 20 to 30% too narrow, by our tests."], "values": {"host_band_gap_eV": 3.33, "stable_charges": [1, 0, -1, -2], "transition_levels": [{"charges": "+1/0", "above_valence_band_eV": 2.22, "below_conduction_band_eV": 1.11}, {"charges": "0/-1", "above_valence_band_eV": 2.59, "below_conduction_band_eV": 0.74}, {"charges": "-1/-2", "above_valence_band_eV": 3.09, "below_conduction_band_eV": 0.24}], "formation_energy_with_fermi_level_at_valence_band_top_eV": {"+2": 0.23, "+1": 0.02, "0": 2.24, "-1": 4.83, "-2": 7.92, "-3": 11.5}, "formation_energy_with_fermi_level_in_mid_gap_eV": 1.69, "growth_for_these_energies": {"favours_the_defect": "most", "chemical_potentials_from_elements_at_0_K_eV": {"Zr": -2.01, "La": -3.2}, "in_equilibrium_with": ["elemental Si", "solid La₂Se₃ (structure by analogy)", "solid La₂SiO₄Se from the Materials Project", "solid ZrSiO₄ from the Materials Project"]}, "unpaired_electrons": {"+1": 0, "0": 1, "-1": 2, "-2": 3}, "capture_of_a_carrier": {"charge_before": 0, "captures": "hole", "zero_phonon_line_eV": 2.22, "relaxation_energy_eV": 0.62, "mean_phonon_energy_meV": 45, "huang_rhys_factor": null, "classical_barrier_to_nonradiative_capture_eV": null, "emission_peak_if_radiative_eV": 1.6, "emission_width_at_300_K_eV": 0.47}}, "structure": {"origin_choice": 2, "cell": {"a": 12.307, "c": 14.75}, "sites": [["La", "16g", 0.1719, 0.4219, 0.875], ["La", "16h", 0, 0.0094, 0.3343], ["Si", "16h", 0, 0.1266, 0.0944], ["O", "8e", 0, 0.25, 0.1376], ["O", "16h", 0, 0.0274, 0.1698], ["O", "32i", 0.1155, 0.1098, 0.0421], ["Se", "4a", 0, 0.75, 0.125], ["Se", "4b", 0, 0.25, 0.375], ["Se", "16f", 0.3529, 0, 0]], "relaxed_in": "r²SCAN", "starting_structure": "a calculated one from the Materials Project"}, "ground_state": {"method": "r²SCAN", "program": "our DFT code", "energy_above_hull_meV_per_atom": 0, "magnetic_order": "none"}, "notes_on_the_results": {"notes": ["Charges from +2 to −3 were calculated, in a supercell of 64 atoms whose images lie 11.4 Å apart. There, at one mean-value k-point, away from Γ, VASP relaxed 23 defect structures with PBEsol, and then, with r²SCAN, the best at each charge that the defect held. A relaxation stops, often at its first step in the second functional, once it is predicted to gain under 4 meV more in the first or 8 meV in the second, and that gain is counted. One that runs out of steps may have up to 50 meV left. The size correction (after Kumagai and Oba) uses a static permittivity of 17.6 to 18.1 by axis. Of two sites it is on the one that is lowest at a charge of +1, by 0.00 eV in PBEsol. Its other charges were started only there, and on another site its levels may differ.", "Aligned by the mean electrostatic potential, HSE06's valence-band top lies 0.29 eV below r²SCAN's, and its conduction-band bottom 0.32 eV above r²SCAN's, whose gap is 2.73 eV with the supercell's settings. Unless it is said below, a deep level stays put while those edges move, so its depth changes by that edge's shift.", "The formation energies and levels are from single points in our DFT code with r²SCAN, at the same k-point, on the structures that VASP relaxed: the perfect cell's and the defect's at charges of +2, +1, 0, −1, −2 and −3. The elements' energies are our DFT code's too, as the chemical potentials are. The structures, the spins, the orbitals that decide which states count and the relaxation that follows a capture are VASP's. So are r²SCAN's own gap and band edges above, and the energy by which the perfect crystal traps a carrier, which therefore compares only roughly with the energies here.", "At a charge of +1, it has 3 O at 2.18 Å and 3 Se at 2.82 Å, where La had 3 O at 2.44 to 2.55 Å and 3 Se at 3.04 Å. At a charge of 0, with one unpaired electron and 89% of the atoms' spin on one Zr, it has 3 O at 2.30 Å and 3 Se at 2.88 to 2.95 Å, where La had 3 O at 2.44 to 2.55 Å and 3 Se at 3.04 Å. At a charge of −1, with two unpaired electrons and 76% of the atoms' spin on one Zr, it has 2 O at 2.35 Å and 4 Se at 2.73 to 3.34 Å, where La had 3 O at 2.44 to 2.55 Å and 3 Se at 3.04 Å (of which 1 O is now 3.62 Å away), and lies 0.8 Å off the site. At a charge of −2, with three unpaired electrons and 69% of the atoms' spin on one Zr, it has 2 O at 2.40 to 2.43 Å and 3 Se at 2.80 Å, where La had 3 O at 2.44 to 2.55 Å and 3 Se at 3.04 Å (of which 1 O is now 3.74 Å away and 1 Se is now 3.63 Å away), and lies 1.0 Å off the site.", "At a charge of 0 the defect can capture a hole from the valence-band top, which frees 2.22 eV. The atoms then move, by 2.7 amu^½ Å in mass-weighted distance, and give 0.62 eV to phonons, so the emission peaks at 1.60 eV. Of that relaxation, 0.26 eV is the correction for the cell's size, mostly for the ions' polarisation beyond it. The motion and its forces are only those within the cell. By the forces that set off that motion, the phonons' mean energy is 45 meV. That makes the band 0.39 eV wide at half its height in the cold, and 0.47 eV at 300 K. The classical barrier to capture and the Huang–Rhys factor are too sensitive to the small forces that were left on the initial structure to be given. Any error in HSE06's gap passes into these energies. Stiff modes rule the phonons' mean energy, so a Huang–Rhys factor made from it would be a lower bound. This isn't the light of a transition within Zr's own d or f shells, which wasn't calculated. The hole is taken from its band's edge, though by this method it first traps itself in this crystal, by 0.52 eV, which would lower the zero-phonon line by as much. In our tests in GaN, this method's emission peaks were 0.15 to 0.9 eV too low.", "Where Zr has a partly filled d or f shell, its levels are less sure, since r²SCAN misplaces such a shell. Much of the conduction-band bottom lies on La, whose 4f levels r²SCAN misplaces, so the defect's levels are less sure than usual. That near the conduction-band bottom, and at so high a charge, (−1/−2) may not lie in the gap at all, given the error of the correction for the cell's size.", "At a charge of +2 and −3, where it isn't stable, the last carriers may be the band's own, which only so small a cell holds near the defect. The level (−1/−2) lies inside r²SCAN's own conduction band, and would leave the gap if it moved with that edge to HSE06's. Each charge's spin was chosen at a k-point that splits degenerate levels, and in PBEsol unless another came close there, so a higher one may be the true one. Only the nearest neighbours are listed, so longer bonds may be left out. HSE06 often makes so wide a gap too narrow, by a few tenths of an eV or, in the widest, by over 2 eV, so levels may lie further from one edge or both than is given, and one just inside the true gap may be missed. The edges' error also passes into the formation energies of charged states, and of those with a shallow or localised carrier."]}, "run_times": {"this_property": ["Our DFT code, r²SCAN single point (64 atoms, 2×2×2 k-mesh): 23 s on 4 vCPUs (AMD EPYC).", "Our DFT code, HSE06 single point with band energies (64 atoms, 2×2×2 k-mesh, bands at 1 k-point): 14 min on 32 vCPUs (AMD EPYC).", "Our DFT code, r²SCAN single point with band energies (64 atoms, 16 k-points, bands at 4 k-points): 23 s on 16 vCPUs (AMD EPYC).", "Our DFT code, r²SCAN DFPT Γ-point phonons, permittivity and Born charges with their ground state (64 atoms, 16 k-points, further k-points of its own for the field's response): 5.2 min on 16 vCPUs (AMD EPYC).", "pydefect, finite-size charge corrections, 27 runs: 1 to 3 s each on 4 vCPUs (AMD EPYC), summing to 61 s.", "Our DFT code, r²SCAN single point, 7 runs (64 atoms, 1 k-point): from 31 s (charged cell) to 90 s on 4 vCPUs (Intel Xeon), summing to 7.0 min.", "Its runs, timed or not, include those on the perfect crystal, and any on an element, but not those behind its hull of competing phases."]}}